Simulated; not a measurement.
{"material": "amorphous SiO₂/largely crystalline HfO₂ with an oxide layer of 50% Al and 50% Lu", "family": "dipole layers between amorphous silica and largely crystalline hafnia", "design": {"dopant": "Al", "codopant": "Lu", "share": 50}, "added_cations_1e14_per_cm2": {"Al": 3.63, "Lu": 3.63}, "method": "Learned potentials made this structure. NEP89 quenched the two films, and PET-MAD relaxed them, and then, with every mass set to 25 u, melted the middle of the stack at 5000 K, held it at 3200 K for 4.5 ps, cooled it to 1400 K in 9 ps and then to 100 K, and relaxed it. r²SCAN at 500 eV (PAW, Γ point, dipole correction) then relaxed it for up to 12 steps, towards 0.12 eV/Å. Atoms tagged 0 stayed where the potentials put them, and those tagged 2 moved as one body. The undoped stacks' and crystalline oxides' values were calculated beforehand in the DFT code, with the same PAW files. A threshold shift is the vacuum step of a blank, which is the same stack with a layer of HfO₂, less this stack's.", "check_against_measurements": "This method missed its check: for six elements, differences between mean shifts were 0.32 V off, where 0.25 was allowed and predicting no change gives 0.44. That supports a large change's direction, and not its size. The other quantities are unchecked. Measured with Al alone, in other stacks: +40 mV for each 10¹⁴/cm² (Suarez-Segovia et al., IEEE Electron Device Letters), and +0.12 V for 0.56 nm of its oxide (Zheng et al., IEEE Transactions on Electron Devices, 2022). No measured shift was compared for Lu.", "limits": "There is no silicon channel, gate metal or fixed charge, and the layer was put at the interface by hand. The potentials have no explicit long-range electrostatics. PET-MAD's energies favour large dipoles more than r²SCAN's do, so it probably exaggerates differences between layers. The slab's free faces can set its gap. The melt's height is fixed by an assumed volume for each oxide, which the added thickness mostly repeats.", "note": "This is one small glass. Its step scatters from glass to glass by 0.6 to 1.2 V, depending on the layer, so only the mean of many is a prediction. A state's shares are as the DFT code divides it among the atoms, and another division would give other shares.", "zero_of_the_shifts": "The blank only adds HfO₂ to HfO₂, which should shift nothing, yet its vacuum step lies 0.26 ± 0.05 V from that of the stack with no layer, for an unknown cause. So the zero of these shifts is unsure by about that much, and those from the blank were mostly more negative than the measured ones. This layer's mean shift is negative from the blank and positive from the stack with no layer, so the calculation doesn't show which way it moves a threshold.", "threshold_shift_of_all_cells_V": {"mean": -0.135, "standard_error": 0.084, "cells": 128, "mean_from_the_stack_with_no_layer": 0.13}, "r2SCAN": {"vacuum_step_hafnia_less_silica_eV": -0.844, "slab_gap_eV": 4.32, "highest_filled_state_shares": {"O": 0.94, "Si": 0.01, "Hf": 0.03, "Al": 0.02, "Lu": 0.01}, "lowest_empty_state_shares": {"O": 0.47, "Si": 0.01, "Hf": 0.48, "Al": 0.02, "Lu": 0.03}, "threshold_shift_V": -0.715, "largest_force_left_eV_per_angstrom": 0.094, "dopants": {"Al": {"effective_coordination_number": 4.38, "oxygen_bond_angstrom": 1.801, "share_of_its_oxygens_on_Si": 0.4, "share_of_its_oxygens_on_Hf": 0.67}, "Lu": {"effective_coordination_number": 4.65, "oxygen_bond_angstrom": 2.161, "share_of_its_oxygens_on_Si": 0.56, "share_of_its_oxygens_on_Hf": 0.56}}, "Si_O_Si_bridges": 40, "oxygens_on_one_Si": 16, "O_O_bonds": 0}, "structure_from_the_learned_potentials": {"cell_angstrom": [10.5, 10.5, 29.0], "elements": "O O Si O O O O Si Si O O Si O O O Si O O Si Si Si O O Si O O O Si O O Si Si O O O O O Si Si O O O Si Si O O Si O O Si O O O O O O O O O Si O Si Si O O O O Si Si O O Si O Hf O Hf O Hf Hf O O Hf Hf O O O O Hf O O O O O O O Hf O Hf O Hf O Hf O O Hf O O Hf O O O Hf O Hf O O O O O Hf O O O Hf O O O O Hf Hf O Hf Hf Hf O O O Hf O O O O O Hf O Al O Lu Al O Lu Al O O O O Lu O Al O O Lu O O", "tags": "01110100010100111001001000001100110001001010111011101010000110101111011111221112112122221122211211111212211122222222111112111212122112122221122211111111111111111111", "positions_angstrom": [[2.293, 9.936, 7.345], [7.982, 0.588, 9.949], [5.682, 9.101, 11.35], [2.93, 5.237, 11.069], [10.026, 10.475, 7.55], [9.698, 8.134, 11.596], [7.614, 9.796, 6.241], [3.198, 8.731, 6.751], [0.568, 2.601, 8.818], [7.305, 2.905, 14.262], [9.346, 1.275, 5.453], [2.416, 6.278, 16.469], [1.461, 1.271, 8.826], [9.196, 4.045, 5.585], [8.223, 2.304, 11.915], [6.213, 6.531, 9.934], [7.222, 8.957, 11.844], [6.15, 9.936, 8.397], [1.002, 10.329, 8.244], [8.687, 2.544, 13.45], [3.392, 6.002, 7.627], [3.493, 7.612, 7.903], [9.832, 3.656, 13.546], [0.441, 7.893, 5.95], [5.853, 1.203, 6.435], [0.282, 7.858, 7.592], [1.754, 5.787, 7.693], [6.083, 5.442, 6.892], [7.728, 6.746, 10.512], [5.486, 0.07, 10.703], [0.398, 6.431, 8.402], [9.341, 2.633, 6.374], [5.509, 5.466, 10.952], [3.864, 2.898, 10.569], [2.081, 8.043, 5.678], [0.166, 2.857, 7.276], [4.703, 9.292, 6.269], [3.033, 4.123, 9.873], [6.062, 10.117, 6.78], [10.09, 9.16, 5.369], [5.163, 1.721, 12.807], [6.029, 2.026, 8.896], [4.24, 5.488, 11.999], [9.2, 10.286, 6.145], [0.84, 9.408, 9.625], [1.532, 3.745, 9.436], [7.295, 6.487, 14.668], [9.614, 5.577, 7.807], [10.129, 0.604, 11.556], [3.906, 2.511, 12.157], [9.753, 2.512, 9.741], [6.267, 6.156, 8.335], [4.087, 6.675, 13.016], [4.55, 5.86, 6.426], [3.275, 5.238, 17.413], [10.116, 6.56, 5.438], [7.469, 5.895, 6.119], [5.995, 3.833, 6.896], [8.076, 2.392, 7.354], [6.442, 0.582, 9.508], [1.66, 8.695, 12.042], [9.087, 5.544, 6.23], [9.057, 1.48, 10.786], [3.85, 4.76, 8.596], [10.094, 7.154, 19.661], [6.175, 0.382, 15.099], [5.376, 7.909, 10.296], [0.632, 8.287, 10.794], [6.465, 2.39, 7.378], [8.39, 5.06, 17.969], [0.629, 6.832, 9.956], [8.185, 7.654, 11.793], [6.205, 4.465, 19.979], [8.424, 6.238, 19.591], [4.631, 0.476, 21.621], [8.123, 1.738, 23.2], [1.438, 7.07, 17.567], [1.22, 0.398, 19.552], [0.621, 0.813, 16.359], [6.369, 2.889, 23.629], [9.075, 1.197, 14.351], [4.543, 0.535, 19.518], [9.869, 4.323, 22.098], [4.83, 7.48, 18.31], [4.63, 5.726, 21.616], [9.876, 0.447, 23.574], [1.119, 0.481, 21.617], [4.625, 6.985, 23.198], [2.457, 1.744, 16.594], [10.237, 2.827, 16.297], [9.878, 8.138, 23.627], [8.126, 8.454, 21.814], [4.627, 8.452, 21.809], [6.349, 10.046, 19.952], [4.8, 2.778, 15.461], [4.623, 1.738, 23.2], [4.403, 9.956, 17.689], [6.272, 8.542, 17.369], [7.863, 6.856, 13.198], [2.917, 8.428, 18.169], [3.26, 7.648, 16.022], [1.12, 1.738, 23.199], [3.714, 10.369, 14.708], [1.12, 3.205, 21.808], [1.122, 6.989, 23.194], [2.834, 7.013, 19.647], [2.944, 9.651, 19.922], [8.126, 0.278, 19.234], [6.379, 0.447, 23.572], [4.622, 3.2, 21.806], [2.872, 5.696, 23.56], [9.875, 9.575, 22.101], [8.118, 5.731, 21.617], [2.871, 4.319, 22.095], [8.12, 3.204, 21.81], [1.114, 5.729, 21.614], [1.681, 5.682, 15.185], [5.15, 2.044, 18.276], [9.284, 0.611, 17.253], [9.547, 3.325, 18.221], [8.474, 5.712, 15.524], [2.873, 8.136, 23.626], [2.896, 4.482, 19.903], [4.499, 5.649, 19.198], [1.456, 9.959, 17.756], [6.373, 5.696, 23.573], [0.73, 4.569, 17.902], [6.373, 8.137, 23.631], [7.804, 1.262, 15.919], [6.378, 9.571, 22.103], [8.131, 0.48, 21.619], [1.114, 5.923, 19.422], [4.306, 1.086, 16.247], [6.371, 4.322, 22.1], [7.915, 2.26, 19.212], [9.87, 2.89, 23.627], [2.873, 0.446, 23.568], [8.124, 6.986, 23.202], [2.872, 2.887, 23.625], [6.728, 7.704, 15.585], [9.831, 4.518, 19.994], [1.125, 8.455, 21.804], [9.869, 5.697, 23.57], [2.876, 9.571, 22.1], [5.793, 4.789, 17.668], [7.189, 4.811, 16.583], [7.498, 3.038, 16.902], [10.37, 4.649, 15.252], [5.671, 3.592, 14.223], [0.531, 2.046, 18.739], [3.115, 8.276, 13.917], [5.129, 0.214, 13.694], [4.446, 4.032, 12.866], [6.213, 5.231, 14.849], [7.516, 7.737, 18.613], [7.045, 10.401, 17.46], [1.177, 0.289, 12.79], [4.816, 9.25, 12.724], [6.442, 3.287, 18.562], [2.537, 1.86, 12.602], [0.948, 10.257, 14.787], [2.426, 3.234, 18.175], [9.866, 10.047, 19.938], [2.883, 1.659, 19.616]]}, "structure_after_r2SCAN": {"cell_angstrom": [10.5, 10.5, 29.0], "elements": "O O Si O O O O Si Si O O Si O O O Si O O Si Si Si O O Si O O O Si O O Si Si O O O O O Si Si O O O Si Si O O Si O O Si O O O O O O O O O Si O Si Si O O O O Si Si O O Si O Hf O Hf O Hf Hf O O Hf Hf O O O O Hf O O O O O O O Hf O Hf O Hf O Hf O O Hf O O Hf O O O Hf O Hf O O O O O Hf O O O Hf O O O O Hf Hf O Hf Hf Hf O O O Hf O O O O O Hf O Al O Lu Al O Lu Al O O O O Lu O Al O O Lu O O", "tags": "01110100010100111001001000001100110001001010111011101010000110101111011111221112112122221122211211111212211122222222111112111212122112122221122211111111111111111111", "positions_angstrom": [[2.293, 9.936, 7.345], [7.999, 0.551, 9.903], [5.654, 9.08, 11.283], [2.921, 5.292, 10.981], [10.026, 10.475, 7.55], [9.678, 8.167, 11.564], [7.614, 9.796, 6.241], [3.198, 8.731, 6.751], [0.568, 2.601, 8.818], [6.94, 2.871, 14.061], [9.346, 1.275, 5.453], [2.168, 6.429, 16.227], [1.461, 1.271, 8.826], [9.196, 4.045, 5.585], [8.137, 2.244, 11.845], [6.228, 6.519, 9.912], [7.199, 8.993, 11.759], [6.15, 9.936, 8.397], [1.002, 10.329, 8.244], [8.418, 2.611, 13.393], [3.392, 6.002, 7.627], [3.493, 7.612, 7.903], [9.438, 3.828, 13.513], [0.441, 7.893, 5.95], [5.853, 1.203, 6.435], [0.282, 7.858, 7.592], [1.754, 5.787, 7.693], [6.083, 5.442, 6.892], [7.744, 6.785, 10.43], [5.456, 0.047, 10.65], [0.398, 6.431, 8.402], [9.341, 2.633, 6.374], [5.551, 5.414, 10.899], [3.748, 2.88, 10.472], [2.081, 8.043, 5.678], [0.166, 2.857, 7.276], [4.703, 9.292, 6.269], [2.973, 4.143, 9.822], [6.062, 10.117, 6.78], [10.09, 9.16, 5.369], [4.89, 1.597, 12.589], [6.029, 2.026, 8.896], [4.252, 5.468, 11.888], [9.2, 10.286, 6.145], [0.848, 9.405, 9.609], [1.469, 3.8, 9.4], [7.095, 6.611, 14.519], [9.614, 5.577, 7.807], [10.137, 0.592, 11.543], [3.726, 2.544, 12.066], [9.755, 2.491, 9.739], [6.267, 6.156, 8.335], [4.151, 6.616, 12.945], [4.55, 5.86, 6.426], [2.957, 5.343, 17.156], [10.116, 6.56, 5.438], [7.469, 5.895, 6.119], [5.995, 3.833, 6.896], [8.076, 2.392, 7.354], [6.449, 0.582, 9.501], [1.65, 8.64, 11.996], [9.087, 5.544, 6.23], [9.051, 1.447, 10.771], [3.85, 4.76, 8.596], [9.734, 7.263, 19.372], [5.737, 0.364, 15.01], [5.347, 7.865, 10.26], [0.604, 8.286, 10.762], [6.465, 2.39, 7.378], [8.068, 5.094, 17.794], [0.612, 6.825, 9.952], [8.161, 7.696, 11.714], [5.851, 4.58, 19.746], [8.084, 6.308, 19.36], [4.293, 0.58, 21.372], [7.785, 1.842, 22.951], [1.132, 7.194, 17.275], [0.89, 0.543, 19.316], [0.209, 0.981, 16.14], [6.031, 2.993, 23.38], [8.767, 1.301, 14.379], [4.221, 0.644, 19.263], [9.532, 4.427, 21.849], [4.463, 7.627, 18.162], [4.293, 5.83, 21.367], [9.538, 0.551, 23.326], [0.782, 0.585, 21.368], [4.287, 7.089, 22.949], [2.061, 1.85, 16.313], [10.022, 2.994, 16.078], [9.541, 8.242, 23.378], [7.789, 8.558, 21.565], [4.29, 8.556, 21.56], [6.01, 10.132, 19.704], [4.479, 2.83, 15.279], [4.286, 1.842, 22.952], [4.06, 10.071, 17.425], [5.905, 8.619, 17.131], [7.771, 6.888, 13.083], [2.554, 8.556, 17.96], [3.08, 7.775, 15.865], [0.783, 1.842, 22.95], [3.284, 10.415, 14.331], [0.782, 3.309, 21.559], [0.785, 7.093, 22.945], [2.446, 7.135, 19.418], [2.608, 9.78, 19.683], [7.788, 0.439, 19.065], [6.042, 0.551, 23.323], [4.285, 3.304, 21.557], [2.535, 5.8, 23.311], [9.538, 9.679, 21.852], [7.781, 5.835, 21.368], [2.534, 4.423, 21.846], [7.783, 3.308, 21.561], [0.777, 5.833, 21.365], [1.484, 5.948, 14.858], [4.843, 2.116, 17.983], [8.901, 1.058, 17.222], [9.198, 3.349, 17.966], [8.239, 5.909, 15.457], [2.536, 8.24, 23.377], [2.557, 4.594, 19.645], [4.161, 5.782, 18.98], [1.074, 10.1, 17.53], [6.036, 5.8, 23.324], [0.365, 4.73, 17.594], [6.036, 8.241, 23.382], [7.356, 1.353, 15.788], [6.041, 9.675, 21.854], [7.793, 0.584, 21.37], [0.744, 6.031, 19.17], [3.87, 1.139, 15.974], [6.034, 4.426, 21.851], [7.496, 2.407, 19.023], [9.533, 2.994, 23.378], [2.536, 0.55, 23.319], [7.787, 7.09, 22.953], [2.534, 2.991, 23.376], [6.412, 7.833, 15.33], [9.532, 4.616, 19.751], [0.788, 8.559, 21.555], [9.532, 5.801, 23.321], [2.539, 9.675, 21.852], [5.458, 4.928, 17.442], [6.905, 4.97, 16.432], [7.146, 3.171, 16.66], [10.154, 4.868, 15.15], [5.428, 3.724, 14.18], [0.25, 2.247, 18.598], [3.005, 8.142, 13.709], [4.844, 0.167, 13.521], [4.358, 4.018, 12.741], [6.043, 5.317, 14.714], [7.093, 7.683, 18.324], [6.843, 10.377, 17.262], [1.243, 0.319, 12.754], [4.746, 9.158, 12.626], [6.081, 3.41, 18.328], [2.279, 2.144, 12.555], [0.546, 10.391, 14.623], [2.072, 3.367, 17.909], [9.536, 10.182, 19.698], [2.584, 1.771, 19.32]]}, "run_times": ["melt and quench of 2 cells with the learned potential PET-MAD, 64 runs (164 atoms): 1,995 to 9,779 s each on 4 vCPUs (AMD EPYC, Intel Xeon).", "r²SCAN relaxation, 128 runs (164 atoms): 112 to 1,323 s each on 16 vCPUs (AMD EPYC, Intel Xeon).", "HSE06 single point, 4 runs (164 atoms): 465 to 847 s each on 16 vCPUs (AMD EPYC, Intel Xeon)."]}